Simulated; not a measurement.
{"formula": "Zr5CoBi3", "space_group": "P6_3/mcm", "property": "electric field gradients and quadrupole couplings", "method": {"name": "r²SCAN", "program": "dft", "known_error": "In our tests on 74 crystals, none a known magnet or with a U, 83 quadrupole couplings lay typically 10% from the measured ones, but small ones can be far off, and in four salts with nearly degenerate d orbitals Fe's Mössbauer splittings were mostly 1.6 to 3 times too large."}, "notes": ["The gradients are for atoms at rest. Vzz is the tensor's principal value of largest size. A coupling is the size of eQVzz/h, for the isotope's tabulated quadrupole moment Q (Stone, IAEA, INDC(NDS)-0833, 2021, and for Bi arXiv:2503.19488). A site's number counts its element's sites in the structure's order. The gradients are calculated with harder PAW data than usual, which can change the gradients at elements other than Bi by about a tenth.", "Spin–orbit coupling is left out, which can move the gradients at and beside Bi. In our tests it moved some heavy elements' by next to nothing, and Bi's in Bi₂Se₃ by over half.", "The gradients are those of the magnetic state, whose order, uneven filling of the orbitals or slight distortion can give a site a gradient or an asymmetry that the structure's symmetry forbids. Where it makes a site's atoms differ, the largest is given. An NQR line leaves out the hyperfine field of that order, which would split it.", "The remaining notes are on the crystal's structure and ground state.", "r²SCAN can give a metal moments that are too large, or that the real one lacks, and can choose the wrong order."], "caution": "Some of these results are doubtful; see the notes after them.", "values": {"sites": {"Zr1": {"Vzz_1e21_V_per_m2": -2.22, "asymmetry": 0.01, "isotope": "91Zr", "quadrupole_coupling_size_MHz": 9.44, "highest_NQR_line_MHz": 2.83}, "Zr2": {"Vzz_1e21_V_per_m2": 3.75, "asymmetry": 0.95, "isotope": "91Zr", "quadrupole_coupling_size_MHz": 16.0, "highest_NQR_line_MHz": 4.26}, "Co": {"Vzz_1e21_V_per_m2": 1.34, "asymmetry": 0.22, "isotope": "59Co", "quadrupole_coupling_size_MHz": 13.6, "highest_NQR_line_MHz": 2.91}, "Bi": {"Vzz_1e21_V_per_m2": -19.9, "asymmetry": 0.69, "Vzz_axis": "at right angles to c", "isotope": "209Bi", "quadrupole_coupling_size_MHz": 203, "highest_NQR_line_MHz": 32.5}}}, "structure": {"cell": {"a": 8.796, "c": 5.89}, "sites": [["Zr", "4d", "1/3", "2/3", 0], ["Zr", "6g", 0.2442, 0, 0.25], ["Co", "2b", 0, 0, 0], ["Bi", "6g", 0.6074, 0, 0.25]], "relaxed_in": "r²SCAN", "starting_structure": "a guess, made by putting other elements into another crystal's structure, and relaxing or resizing it with learned potentials"}, "ground_state": {"method": "r²SCAN", "program": "dft", "energy_above_hull_meV_per_atom": 0, "magnetic_order": "antiferromagnetic", "kind_of_order_is_decided_in_this_method": false}, "notes_on_the_results": {"notes": ["By Löwdin's projections, Bi's p orbital along the axis of Vzz holds 1.26 electrons, and the two across it 1.20 each on average. These counts move charge from anions to cations, so they compare only between sites with like neighbours, and to about 0.03 electron. In our tests an imbalance of under 0.2 electron followed the gradient poorly.", "At Zr1, Zr2 and Co, a coarser mesh of k-points may change the gradient by up to a quarter, or by 0.04 × 10²¹ V/m² where it is small.", "Where the asymmetry is near 1, Vzz's sign and axis say little.", "The remaining notes are on the crystal's structure and ground state.", "The magnetic order is undecided, since the lowest states are too close to rank with confidence."]}, "run_times": {"this_property": ["r²SCAN single point with electric field gradients, 4 runs (36 atoms, spin-polarised, 800 eV cutoff): from 8.4 min (72 k-points) to 21 min (140 k-points) on 16 vCPUs (AMD EPYC), summing to 63 min.", "r²SCAN single point, 2 runs (36 atoms, 162 k-points, spin-polarised): 4.4 to 5.5 min each on 16 vCPUs (AMD EPYC).", "Together these used 19 vCPU-hours."]}}